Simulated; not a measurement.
{"formula": "TlNpTiCl6", "space_group": "P-31c", "property": "magnetic ordering temperature, exchange couplings and magnons", "method": {"name": "r²SCAN+U (U = 1 eV on Np and 1.4 eV on Ti) fit to collinear orders' energies, with a classical Monte Carlo", "program": "The DFT code and UppASD 6.0.2", "known_error": "On oxides and fluorides with a U it was mostly too low, and came within a quarter of the measured ordering temperature for 7 of 9 in our first test but only 1 of 11 in a second, where it gave 0.1 to 2 times the measured one, and it was far too high for a ferromagnetic iodide."}, "notes": ["These values belong to the calculated collinear order, which may well not be the real one, and another order would have others.", "The couplings are from the energies of collinear orders, with the relaxed crystal held. 12 runs were made, in cells of up to 36 atoms. The k-meshes have 8 to 32 points. The order's distortion, which is averaged out of the structure, is left out of these runs too. It lowers the calculated order, so the model can understate that order's stability and its ordering temperature.", "The Curie–Weiss temperature is much rougher than an ordering temperature, and can have the wrong sign where couplings compete.", "With a U the couplings and magnons may still be too strong. Classical spins order too low, which can hide that in the temperature.", "The remaining notes are on the crystal's structure and ground state.", "The ground state's moments on neptunium are the spins alone, without the orbital moments that spin–orbit coupling brings. The real moments on neptunium, and their order, may be quite different, or they may vanish.", "An order of f orbitals can distort a crystal far more here than it really does.", "In our tests on five chlorides and bromides, the gap in r²SCAN with a U was up to 1.5 eV too narrow.", "r²SCAN+U can choose the wrong magnetic order, or give one to a crystal that really has none."], "caution": "Some of these results are doubtful; see the notes after them.", "values": {"neel_temperature_K": null}, "structure": {"cell": {"a": 6.94, "c": 13.874}, "sites": [["Tl", "2b", 0, 0, 0], ["Np", "2c", "1/3", "2/3", 0.25], ["Ti", "2d", "2/3", "1/3", 0.25], ["Cl", "12i", 0.0202, 0.3723, 0.6433]], "relaxed_in": "r²SCAN+U (U = 1 eV on Np and 1.4 eV on Ti)", "starting_structure": "a calculated one from the Alexandria database"}, "ground_state": {"method": "r²SCAN+U", "program": "dft", "energy_above_hull_meV_per_atom": 50, "magnetic_order": "antiferromagnetic", "kind_of_order_is_decided_in_this_method": false}, "notes_on_the_results": {"notes": ["Because of the f moments of Np, none of the figures below is given as a value.", "They are fitted to E = −Σ J e·e over pairs of unit vectors, so a positive J favours parallel spins. There are 7 couplings, out to 8.0 Å, which take in those of longer bonds. Of the couplings, 4 are too small to tell from none, and taken as none. The fit misses the energies by 0.05 meV per spin, where those energies span 5.1 meV per spin. So large a misfit could hide weak couplings that matter, so the results are rough. The spins are Np 4.0 and Ti 2.0 μB, by the orders' net moments. Spin–orbit coupling is left out, and the functional describes the f moments of Np badly, so what follows may be far from the truth.", "The chief couplings in meV, each with the first atom's number of such neighbours and how their spins lie: Np–Ti −1.42 (3 at 4.01 Å, opposed), −0.25 (3 at 8.01 Å, opposed); Ti–Ti −0.07 (6 at 6.94 Å, parallel).", "All of one atom's couplings add up to: Np +5.00, Ti +4.57 meV. In such a sum each counts as positive where it favours this order. In the model, parallel spins lie 5.0 meV per spin above this order, with the structure held.", "In the model this order is stable against every small turn, so no spiral, canting or other order lies lower.", "In a classical Monte Carlo (UppASD) it orders at 8.2 K, against 19 K in mean field. In one direction its order has next to no stiffness, since its layers or chains are hardly coupled or since couplings cancel, and a lone layer or chain of such spins never quite orders. So the Monte Carlo's figure is only an estimate: the temperature at which the order spreads across the finite sample that was simulated, or across one of its layers. Whether and where the real crystal orders would depend on its anisotropy and on quantum fluctuations, which are left out. The Curie–Weiss temperature is −16 K for these classical spins.", "Magnons, by UppASD's linear spin-wave theory without anisotropy: their band is 4.4 meV wide, and a softer mode lies below the long waves, so no speed is given for them.", "With the same couplings, quantum spins that all had one S would have mean-field and Curie–Weiss temperatures (S + 1)/S times as large as these classical ones. But the model's moments differ in size, and if the real spins do too, no such factor holds.", "The remaining notes are on the crystal's structure and ground state.", "The magnetic order is undecided, since the lowest states are too close to rank with confidence.", "The gap depends on the order: in r²SCAN+U and on the same k-points, another state, with a net moment of 2.0 μB per formula unit, has a gap that is 0.05 eV narrower.", "An order of the f orbitals strains the crystal by up to 1.0% and shifts atoms by up to 0.06 Å, which is averaged out in the structure that is given."]}, "run_times": {"this_property": ["r²SCAN+U single point, 5 runs (18 atoms, 32 k-points, spin-polarised): 3.2 to 9.3 min each on 4 vCPUs (Intel Xeon), summing to 32 min.", "r²SCAN+U single point, 7 runs (36 atoms, 8 k-points, spin-polarised): 98 s to 8.5 min each on 16 vCPUs (Intel Xeon), summing to 30 min.", "UppASD, classical Heisenberg Monte Carlo temperature scan with the model's ground state and spin waves (4 spins and 18 couplings per cell, supercells of some thousands of spins): 41 s on 16 vCPUs (AMD EPYC).", "Together these used 10 vCPU-hours."]}}